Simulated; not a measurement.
{"step": "NH2* → NH* + H*", "face": "Mo₅Si₃(110)", "about": "Part of a network of reactions for the thermal atomic layer deposition of Mo5Si3 on itself. The slab was cut from the crystal at rev-vdW-DF2's lattice (a = 9.661, c = 4.905 Å), and is 6.8 Å thick, with its lowest 39% of atoms held and Si outermost. In rev-vdW-DF2 it had the lowest surface energy of 18 endings of 3 low-index faces that aren't polar, each in its smallest cell, at chemical potentials midway between those of the film's equilibria with its two neighbouring solids. In rev-vdW-DF2's tests of this slab with Cl, CO and an adatom, a finer k-mesh than the energies' moved an energy of adsorption by up to 0.01 eV (0.7%), a wider cell (where the site was the same) by 0.010 eV (0.5%), and more held layers by 0.11 eV (5.8%), where the percentages are of those energies' mean size.", "method": "Plane-wave PAW DFT in our DFT code. rev-vdW-DF2 made the structures and vibrations, from starts that learned potentials proposed, and r²SCAN+rVV10, optB88-vdW and RPBE are single points on those structures. optB88-vdW is close kin to rev-vdW-DF2, so their agreement shows little, and RPBE has no dispersion, so it binds large fragments too weakly. A star marks what is adsorbed. Each fragment is alone in its cell on a clean face, where a film that grows is crowded and rough. Energies are electronic, with no zero-point energy unless they say so. The slab is Mo30Si24, with its lowest 21 atoms held, in a cell of 1.01 nm² by 22.5 Å, with a dipole correction. Its k-mesh is 2×2 shifted for structures and 3×3 for energies, which are extrapolated from a Gaussian smearing of 0.2 eV. Each energy had a search for lower electronic states. rev-vdW-DF2's also tested for a magnet, and the other methods have spin only where it found one. Wavenumbers are with the slab held still, so by the reduced mass the stretch of a bond to one of its atoms is too low, by up to about half where that atom is much the lighter. Reactants and products are each at their lowest found, and apart, from runs that aren't among those timed here. Atoms count as bonded within 1.22 times the sum of their covalent radii plus 0.1 Å, and hollows of different stacking aren't told apart.", "search": "The learned potential PET-MAD began 18 scans and 40 guesses with the bonds half made, and refined the lowest, which it also tried at 24 other places. Another learned potential climbed from 32 copies of the lowest tops. DFT tried 2 of the lowest paths, and a lower one may exist. Moves between sites and conformers are taken to be faster than the step. One calculator jumped between all these structures, which is the likely cause of any warning on its trajectory's energy.", "known_errors": ["Against 15 barriers of small molecules on Ru, Rh, Ir and NiAl, derived from measurements (three are those of functionals that match molecular beams, one of them RPBE), the mean absolute error was 0.41 eV (46% of the mean size) in rev-vdW-DF2, 0.50 (55%) in r²SCAN+rVV10, 0.35 (39%) in optB88-vdW and 0.16 (18%) in RPBE. On average rev-vdW-DF2 put the 7 from the gas 0.56 eV (77%) too low, the 5 splittings on the surface 0.29 eV (31%) too low and the 3 recombinations 0.28 eV (22%) too high. In rev-vdW-DF2, 29 differences between them of over 0.2 eV (0.87 on average) were 58% off, and 86% had the right sign. So rev-vdW-DF2 missed our pass mark (0.2 eV and 25%, with differences under 50% off and 85% right in sign). RPBE met it. Trends between faces are barely tested. No measured case had a halogen, a precursor or a large ligand, or was on Mo or a silicide.", "A random 162 steps were searched again on PET-MAD alone, about three times as hard and from another seed. In rev-vdW-DF2 its top was over 0.1 eV lower (about 14% of a typical barrier) in 24, and that much higher in 11. Only 10 of the lower ones were converged saddles that lead to the products, and those were at most 0.5 eV lower.", "As a test of the program alone, VASP made r²SCAN+rVV10 single points on the same structures for 1099 steps of smaller fragments without spin. Its barriers differed from our DFT code's by a mean 0.004 eV (0.6% of their mean size), and by at most 0.03."], "outcome": "The top is a saddle that was converged on DFT's forces, with a negative curvature along its mode. DFT relaxations from its two sides gave the structures before and after it. Those could stop at 0.05 eV/Å, so either may be a shelf and no true minimum.", "top_above_the_reactants_eV": {"rev-vdW-DF2": 1.33, "r²SCAN+rVV10": 1.38, "optB88-vdW": 1.41, "RPBE": 1.48, "range": "0.15 eV, 11% of their mean size (0.08 eV without RPBE)"}, "reaction_energy_eV": {"rev-vdW-DF2": -0.2, "r²SCAN+rVV10": -0.23, "optB88-vdW": -0.18, "RPBE": -0.06, "range": "0.17 eV, 101% of their mean size (0.05 eV without RPBE)", "signs": "agree"}, "rates": {"about": "By transition-state theory, at kT/h over the highest in free energy of the top and the two sides, with no tunnelling, diffusion or count of equivalent paths. Where two fragments meet, a constant is per site, and is to be multiplied by both coverages. The adsorbate's atoms vibrate harmonically on a rigid slab, with imaginary modes and those under 50 cm⁻¹ raised to that, which understates the entropy of what is loosely bound.", "°C": [200, 300, 400], "forward": {"rev-vdW-DF2_zero_point_change_to_the_top_eV": -0.18, "rev-vdW-DF2_prefactor_over_the_top_at_300_°C_per_s": "6.6e+12", "log10_rate_constant_per_s": {"rev-vdW-DF2": [0.6, 2.7, 4.3], "r²SCAN+rVV10": [0.0, 2.3, 3.9], "optB88-vdW": [-0.3, 2.0, 3.7], "RPBE": [-1.0, 1.5, 3.2], "range": [1.6, 1.2, 1.1], "range_without_RPBE": [0.9, 0.7, 0.6]}}, "backward": {"rev-vdW-DF2_zero_point_change_to_the_top_eV": -0.04, "rev-vdW-DF2_prefactor_over_the_top_at_300_°C_per_s": "1.1e+13", "log10_rate_constant_per_s": {"rev-vdW-DF2": [-2.9, -0.1, 1.9], "r²SCAN+rVV10": [-3.7, -0.7, 1.3], "optB88-vdW": [-3.5, -0.6, 1.5], "RPBE": [-2.9, -0.1, 1.9], "range": [0.8, 0.6, 0.6], "range_without_RPBE": [0.8, 0.6, 0.6]}}}, "in_rev-vdW-DF2": {"apart": {"NH2*": "N to 2 Mo", "H*": "H to 2 Mo", "NH*": "N to 2 Mo and 1 Si"}, "along_the_path": {"before": {"eV_against_the_top_on_the_structures_mesh": -0.52, "parting_N1–H2_Å": 1.04, "bonded": "N to 2 Mo and 1 Si"}, "top": {"eV_against_the_top_on_the_structures_mesh": 0.0, "parting_N1–H2_Å": 1.43, "bonded": "N to 2 Mo and 1 Si; H to 1 Mo"}, "after": {"eV_against_the_top_on_the_structures_mesh": -0.64, "parting_N1–H2_Å": 2.37, "bonded": "N to 2 Mo and 1 Si; H to 1 Mo and 1 Si"}}, "at_the_top": {"bonds_to_the_slab_Å": {"N1–Si(s)": [1.85], "N1–Mo(s)": [2.2, 2.25], "H2–Mo(s)": [1.85]}, "own_bonds_Å": {"N1–H3": 1.03}, "bader_charge_e": -1.04, "bader_charges_e": {"N1": -1.47, "H2": 0.03, "H3": 0.39}, "work_function_eV": {"clean": 4.92, "with_it": 4.56}, "d_band_centre_of_the_bonded_atoms_when_clean_eV": -0.32, "largest_move_of_a_slab_atom_Å": 0.18, "wavenumbers_cm-1": "1218i 351 416 523 674 775 936 1534 3364", "structure_Å": "N1 0.00 0.00 0.28; H2 -0.92 -1.09 0.46; H3 0.11 0.22 1.28; Si(s) -1.02 1.02 -0.87; Mo(s) 1.80 0.21 -0.96; Mo(s) -0.04 -1.88 -0.96"}}, "run_times": ["a search for a fragment's poses with the learned potential PET-MAD (57 atoms): 70 s on 16 vCPUs (AMD EPYC).", "a search for a step's saddles with the learned potential PET-MAD (57 atoms): 305 s on 16 vCPUs (AMD EPYC).", "rev-vdW-DF2 search for a saddle and its ends in our DFT code, with the learned potential PET-MAD choosing the steps (57 atoms): 250 s on 16 vCPUs (AMD EPYC).", "rev-vdW-DF2 relaxation of a slab in our DFT code (54 atoms): 20 s on 16 vCPUs (AMD EPYC).", "rev-vdW-DF2 single point on a slab in our DFT code, with a search for lower electronic states, 3 runs (54 to 57 atoms): 14 to 322 s each on 16 vCPUs (AMD EPYC, Intel Xeon).", "r²SCAN+rVV10 single point on a slab in our DFT code, with a search for lower electronic states, 2 runs (54 to 57 atoms): 105 to 122 s each on 16 vCPUs (Intel Xeon).", "optB88-vdW single point on a slab in our DFT code, with a search for lower electronic states, 2 runs (54 to 57 atoms): 19 to 32 s each on 16 vCPUs (AMD EPYC).", "RPBE single point on a slab in our DFT code, with a search for lower electronic states, 2 runs (54 to 57 atoms): 16 to 32 s each on 16 vCPUs (AMD EPYC).", "searches for saddles and their ends with a learned potential, and not DFT (57 atoms): 22 s on one shared H100.", "rev-vdW-DF2 force constants of an adsorbate by finite differences in our DFT code (57 atoms): 181 s on 16 vCPUs (AMD EPYC)."]}